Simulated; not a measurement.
{"pair": "Sr–Sr", "atomic_numbers": [38, 38], "series": ["Short-range repulsion between Sr and another atom", "Short-range repulsion between two atoms of one element"], "about": "The energy of two neutral atoms as they're pushed together, over that of the separate atoms in the same method. It sets how an ion scatters and slows in plasma etching, sputtering and implantation. Each value is that of the lowest electronic state found with the nuclei at rest. A real collision can be too fast to stay in that state, and can eject electrons, and in a solid the neighbours change the last few eV.", "method": "All-electron calculations in PySCF, spin-unrestricted, with scalar relativity (spin-free X2C), Gaussian nuclei, density fitting and no spin–orbit coupling. The basis is Dyall's uncontracted all-electron triple-zeta one, to which we added even-tempered diffuse functions, and d and f functions in its gaps. It has no counterpoise correction. Of the functionals, r²SCAN is the main one, and only ωB97M-V has a term for dispersion.", "search": "At each distance r²SCAN searched the spins and the numbers of filled σ, π, δ and φ orbitals, in the like double-zeta basis, with real orbitals and the symmetry C2v. It moved one electron at a time, tried the neighbouring distances' configurations and orbitals, and tried opposite spins on the two atoms. The other methods ranked up to twelve of its configurations within 2 eV of its lowest, in that basis. Its own lowest few and each of theirs were then run in the triple-zeta basis, where each method gives its lowest. They all start from r²SCAN's orbitals, so they can miss a state that it puts higher or lacks, as where Hartree–Fock would part the two spins further, or slide into another of the same symmetry. No solution's stability was tested, so one may be a saddle point, and too high. For each free atom, up to eight within 2 eV were run in every method. A d-block atom was also run from every high-spin filling of its s and d orbitals, and of their hybrids. Under about 100 eV, Hartree–Fock then made a like search of its own for the pair, and gives the lower of its two results. MP2 and CCSD(T) weren't run on that search's states.", "correlated_methods": "CCSD(T) is unrestricted MP2 in the triple-zeta basis, plus the difference between CCSD(T) and MP2 in the double-zeta one, without its highest empty orbitals. For the pair it's the lowest over the configurations that are lowest in r²SCAN, ωB97M-V or MP2. A run with an amplitude over 0.6 has broken down, and isn't counted, for the pair or for an atom. CCSD(T) also needs the same Hartree–Fock determinant in both bases. So under 100 eV it isn't given where a jump in the difference between their MP2 correlation energies suggests otherwise, as at about 0.2% of points. MP2 and CCSD(T) correlate the outer 20 of the 76 electrons, and are given only at distances where a gap still lies between those and the rest. In MP2 tests of four heavy pairs that freeze shallow shells, that raised the repulsion by up to 4% at 20 to 110 eV, and by up to 16% at a few eV.", "formulas": "ZBL, Kr–C and Molière aren't calculations of this pair. They're the general screened Coulomb formulas that simulators of sputtering and implantation use, with the last two on Firsov's screening length, as in SDTrimSP's manual (Mutzke et al., report IPP 2019-02).", "numerical_checks": "A sample of 89 pairs was searched again, about twice as widely. Atoms with open d shells are the hardest to search, and there is one such atom in 39 of those pairs, and two in 14. Of the sample's 1845 distances, the second search was over 0.05 eV lower at 5 (at worst by 0.08 eV, for Mg–La at 2.2 Å, or 4% of its energy of 2.11 eV), and the first at 4 (at worst by 0.12 eV, for Br–Zr at 2 Å, or 7.1% of its energy of -1.67 eV). At 24 test geometries of 12 pairs, a much finer grid, exact integrals on the same density, and dropping fewer nearly dependent functions each moved r²SCAN's repulsion by at most 0.004 eV, and at most 0.7%.", "lab_check": "This sort of pair hasn't been checked against measurements, which we have only for pairs of noble gases. Pairs of noble gases missed our check against 26 curves of 14 pairs, which were fitted to the scattering of fast beams between 1954 and 1974, and mostly come from one review (Leonas, Sov. Phys. Usp. 15, 266 (1973)). At the middles of those curves, from 0.4 to 78 eV, r²SCAN's closest approach is off by a mean 5.4% (the mark was 5%, the signed mean is +3.7% and the worst 13%), CCSD(T)'s by 5.4% and the ZBL formula's by 9.7%. In its changes between pairs, of a mean 0.61 Å, r²SCAN is off by 21% (the mark was a third), with the right sign in 219 of the 222 over 0.1 Å.", "free_atoms_in_r²SCAN": {"Sr": {"spin": 0, "highest_filled_level_eV": -3.58}}, "energies_eV": [{"distance_Å": 0.3, "r²SCAN": 9122.9, "LDA": 9100.3, "PBE0": 9118.8, "ωB97M-V": 9124.9, "Hartree–Fock": 9139.8, "MP2": 9133.6, "CCSD(T)": 9135.3, "ZBL": 9157.5, "Kr–C": 8878.0, "Molière": 9333.3}, {"distance_Å": 0.35, "r²SCAN": 6097.0, "LDA": 6078.6, "PBE0": 6093.4, "ωB97M-V": 6098.9, "Hartree–Fock": 6110.7, "ZBL": 6156.7, "Kr–C": 5976.7, "Molière": 6560.5}, {"distance_Å": 0.4, "r²SCAN": 4251.7, "LDA": 4236.7, "PBE0": 4249.0, "ωB97M-V": 4253.8, "Hartree–Fock": 4263.5, "ZBL": 4282.8, "Kr–C": 4152.7, "Molière": 4758.0}, {"distance_Å": 0.45, "r²SCAN": 3102.3, "LDA": 3090.0, "PBE0": 3100.5, "ωB97M-V": 3104.5, "Hartree–Fock": 3113.8, "ZBL": 3061.8, "Kr–C": 2959.7, "Molière": 3528.8}, {"distance_Å": 0.5, "r²SCAN": 2265.1, "LDA": 2255.3, "PBE0": 2264.2, "ωB97M-V": 2267.6, "Hartree–Fock": 2275.7, "MP2": 2270.3, "CCSD(T)": 2271.9, "ZBL": 2238.3, "Kr–C": 2154.5, "Molière": 2660.6}, {"distance_Å": 0.6, "r²SCAN": 1222.4, "LDA": 1215.5, "PBE0": 1222.1, "ωB97M-V": 1224.7, "Hartree–Fock": 1229.7, "MP2": 1224.8, "CCSD(T)": 1226.0, "ZBL": 1260.1, "Kr–C": 1201.2, "Molière": 1566.0}, {"distance_Å": 0.7, "r²SCAN": 723.4, "LDA": 718.1, "PBE0": 723.6, "ωB97M-V": 725.8, "Hartree–Fock": 730.6, "MP2": 726.0, "CCSD(T)": 727.1, "ZBL": 747.6, "Kr–C": 705.9, "Molière": 951.7}, {"distance_Å": 0.8, "r²SCAN": 460.7, "LDA": 456.2, "PBE0": 461.0, "ωB97M-V": 463.0, "Hartree–Fock": 467.9, "MP2": 463.5, "CCSD(T)": 464.6, "ZBL": 461.2, "Kr–C": 431.2, "Molière": 591.3}, {"distance_Å": 0.9, "r²SCAN": 305.6, "LDA": 301.7, "PBE0": 306.0, "ωB97M-V": 307.7, "Hartree–Fock": 313.0, "MP2": 308.4, "CCSD(T)": 309.6, "ZBL": 293.2, "Kr–C": 271.2, "Molière": 373.3}, {"distance_Å": 1.0, "r²SCAN": 206.8, "LDA": 203.3, "PBE0": 207.2, "ωB97M-V": 209.0, "Hartree–Fock": 214.4, "MP2": 209.1, "CCSD(T)": 210.5, "ZBL": 191.2, "Kr–C": 174.3, "Molière": 238.7}, {"distance_Å": 1.1, "r²SCAN": 142.9, "LDA": 139.9, "PBE0": 143.3, "ωB97M-V": 145.0, "Hartree–Fock": 149.7, "MP2": 144.7, "CCSD(T)": 146.1, "ZBL": 127.4, "Kr–C": 113.9, "Molière": 154.2}, {"distance_Å": 1.2, "r²SCAN": 99.61, "LDA": 97.2, "PBE0": 100.1, "ωB97M-V": 101.6, "Hartree–Fock": 105.7, "MP2": 101.8, "CCSD(T)": 102.8, "ZBL": 86.49, "Kr–C": 75.39, "Molière": 100.4}, {"distance_Å": 1.3, "r²SCAN": 69.66, "LDA": 67.72, "PBE0": 70.12, "ωB97M-V": 71.46, "Hartree–Fock": 75.76, "MP2": 71.66, "CCSD(T)": 72.51, "ZBL": 59.77, "Kr–C": 50.39, "Molière": 65.87}, {"distance_Å": 1.4, "r²SCAN": 49.52, "LDA": 47.94, "PBE0": 49.99, "ωB97M-V": 51.19, "Hartree–Fock": 54.96, "MP2": 51.37, "CCSD(T)": 52.12, "ZBL": 41.96, "Kr–C": 33.95, "Molière": 43.46}, {"distance_Å": 1.5, "r²SCAN": 35.7, "LDA": 34.35, "PBE0": 36.08, "ωB97M-V": 37.23, "Hartree–Fock": 40.4, "MP2": 37.52, "CCSD(T)": 38.07, "ZBL": 29.89, "Kr–C": 23.03, "Molière": 28.82}, {"distance_Å": 1.6, "r²SCAN": 25.87, "LDA": 24.74, "PBE0": 26.29, "ωB97M-V": 27.35, "Hartree–Fock": 30.21, "MP2": 27.51, "CCSD(T)": 28.1, "ZBL": 21.58, "Kr–C": 15.7, "Molière": 19.2}, {"distance_Å": 1.8, "r²SCAN": 13.9, "LDA": 13.01, "PBE0": 14.22, "ωB97M-V": 15.2, "Hartree–Fock": 17.49, "MP2": 15.3, "CCSD(T)": 15.79, "ZBL": 11.65, "Kr–C": 7.393, "Molière": 8.615}, {"distance_Å": 2.0, "r²SCAN": 7.692, "LDA": 7.202, "PBE0": 8.082, "ωB97M-V": 8.882, "Hartree–Fock": 10.55, "MP2": 9.183, "CCSD(T)": 9.387, "ZBL": 6.542, "Kr–C": 3.529, "Molière": 3.915}, {"distance_Å": 2.2, "r²SCAN": 4.45, "LDA": 4.279, "PBE0": 4.908, "ωB97M-V": 5.592, "Hartree–Fock": 6.671, "MP2": 5.978, "CCSD(T)": 5.993, "ZBL": 3.789, "Kr–C": 1.702, "Molière": 1.797}, {"distance_Å": 2.4, "r²SCAN": 2.763, "LDA": 2.796, "PBE0": 3.255, "ωB97M-V": 3.921, "Hartree–Fock": 4.467, "MP2": 4.267, "CCSD(T)": 4.189, "ZBL": 2.249, "Kr–C": 0.828, "Molière": 0.831}, {"distance_Å": 2.6, "r²SCAN": 1.837, "LDA": 2.01, "PBE0": 2.338, "ωB97M-V": 3.046, "Hartree–Fock": 3.182, "MP2": 3.22, "CCSD(T)": 3.176, "ZBL": 1.359, "Kr–C": 0.406, "Molière": 0.387}, {"distance_Å": 2.8, "r²SCAN": 1.308, "LDA": 1.574, "PBE0": 1.795, "ωB97M-V": 2.37, "Hartree–Fock": 2.225, "MP2": 2.412, "CCSD(T)": 2.393, "ZBL": 0.833, "Kr–C": 0.2, "Molière": 0.182}, {"distance_Å": 3.0, "r²SCAN": 0.921, "LDA": 1.097, "PBE0": 1.258, "ωB97M-V": 1.839, "Hartree–Fock": 1.533, "MP2": 1.821, "CCSD(T)": 1.804, "ZBL": 0.516, "Kr–C": 0.099, "Molière": 0.086}, {"distance_Å": 3.25, "r²SCAN": 0.496, "LDA": 0.682, "PBE0": 0.816, "ωB97M-V": 1.066, "Hartree–Fock": 0.949, "MP2": 1.05, "CCSD(T)": 1.087, "ZBL": 0.287, "Kr–C": 0.041, "Molière": 0.034}, {"distance_Å": 3.5, "r²SCAN": 0.293, "LDA": 0.207, "PBE0": 0.447, "ωB97M-V": 0.546, "Hartree–Fock": 0.616, "MP2": 0.53, "CCSD(T)": 0.561, "ZBL": 0.161, "Kr–C": 0.017, "Molière": 0.013}, {"distance_Å": 3.75, "r²SCAN": 0.096, "LDA": -0.063, "PBE0": 0.123, "ωB97M-V": 0.234, "Hartree–Fock": 0.469, "MP2": 0.217, "CCSD(T)": 0.241, "ZBL": 0.091, "Kr–C": 0.007, "Molière": 0.005}, {"distance_Å": 4.0, "r²SCAN": -0.09, "LDA": -0.2, "PBE0": -0.057, "ωB97M-V": 0.057, "Hartree–Fock": 0.267, "MP2": 0.039, "CCSD(T)": 0.059, "ZBL": 0.052, "Kr–C": 0.003, "Molière": 0.002}], "closest_approach": {"about": "The turning point of a head-on collision with that energy in the centre-of-mass frame, by interpolating each method's energies.", "values": [{"energy_eV": 1, "distance_Å": {"r²SCAN": 2.957, "LDA": 3.053, "PBE0": 3.137, "ωB97M-V": 3.276, "Hartree–Fock": 3.222, "MP2": 3.27, "CCSD(T)": 3.286, "ZBL": 2.725, "Kr–C": 2.347, "Molière": 2.352}, "formulas'_errors_in_%_of_r²SCAN's_distance": {"ZBL": -7.9, "Kr–C": -20.6, "Molière": -20.5}, "of_the_methods_but_Hartree–Fock": {"spread_in_%_of_r²SCAN's_distance": 11.1, "against_ZBL": "all stop the atoms farther apart"}}, {"energy_eV": 3, "distance_Å": {"r²SCAN": 2.363, "LDA": 2.363, "PBE0": 2.446, "ωB97M-V": 2.612, "Hartree–Fock": 2.634, "MP2": 2.649, "CCSD(T)": 2.641, "ZBL": 2.289, "Kr–C": 2.044, "Molière": 2.068}, "formulas'_errors_in_%_of_r²SCAN's_distance": {"ZBL": -3.2, "Kr–C": -13.5, "Molière": -12.5}, "of_the_methods_but_Hartree–Fock": {"spread_in_%_of_r²SCAN's_distance": 12.1, "against_ZBL": "all stop the atoms farther apart"}}, {"energy_eV": 10, "distance_Å": {"r²SCAN": 1.91, "LDA": 1.886, "PBE0": 1.922, "ωB97M-V": 1.953, "Hartree–Fock": 2.022, "MP2": 1.964, "CCSD(T)": 1.974, "ZBL": 1.852, "Kr–C": 1.719, "Molière": 1.763}, "formulas'_errors_in_%_of_r²SCAN's_distance": {"ZBL": -3.0, "Kr–C": -10.0, "Molière": -7.7}, "of_the_methods_but_Hartree–Fock": {"spread_in_%_of_r²SCAN's_distance": 4.6, "against_ZBL": "all stop the atoms farther apart"}}, {"energy_eV": 30, "distance_Å": {"r²SCAN": 1.554, "LDA": 1.541, "PBE0": 1.558, "ωB97M-V": 1.57, "Hartree–Fock": 1.603, "MP2": 1.572, "CCSD(T)": 1.578, "ZBL": 1.499, "Kr–C": 1.432, "Molière": 1.49}, "formulas'_errors_in_%_of_r²SCAN's_distance": {"ZBL": -3.5, "Kr–C": -7.9, "Molière": -4.1}, "of_the_methods_but_Hartree–Fock": {"spread_in_%_of_r²SCAN's_distance": 2.4, "against_ZBL": "all stop the atoms farther apart"}}, {"energy_eV": 100, "distance_Å": {"r²SCAN": 1.199, "LDA": 1.192, "PBE0": 1.2, "ωB97M-V": 1.204, "Hartree–Fock": 1.216, "MP2": 1.205, "CCSD(T)": 1.208, "ZBL": 1.162, "Kr–C": 1.131, "Molière": 1.201}, "formulas'_errors_in_%_of_r²SCAN's_distance": {"ZBL": -3.1, "Kr–C": -5.6, "Molière": 0.2}, "of_the_methods_but_Hartree–Fock": {"spread_in_%_of_r²SCAN's_distance": 1.3, "against_ZBL": "all stop the atoms farther apart"}}, {"energy_eV": 300, "distance_Å": {"r²SCAN": 0.905, "LDA": 0.901, "PBE0": 0.905, "ωB97M-V": 0.906, "Hartree–Fock": 0.911, "MP2": 0.907, "CCSD(T)": 0.908, "ZBL": 0.895, "Kr–C": 0.878, "Molière": 0.949}, "formulas'_errors_in_%_of_r²SCAN's_distance": {"ZBL": -1.1, "Kr–C": -3.0, "Molière": 4.9}, "of_the_methods_but_Hartree–Fock": {"spread_in_%_of_r²SCAN's_distance": 0.7, "against_ZBL": "all stop the atoms farther apart"}}, {"energy_eV": 1000, "distance_Å": {"r²SCAN": 0.636, "LDA": 0.635, "PBE0": 0.636, "ωB97M-V": 0.637, "Hartree–Fock": 0.638, "MP2": 0.637, "CCSD(T)": 0.637, "ZBL": 0.643, "Kr–C": 0.634, "Molière": 0.69}, "formulas'_errors_in_%_of_r²SCAN's_distance": {"ZBL": 1.1, "Kr–C": -0.5, "Molière": 8.4}, "of_the_methods_but_Hartree–Fock": {"spread_in_%_of_r²SCAN's_distance": 0.3, "against_ZBL": "all stop the atoms closer together"}}, {"energy_eV": 3000, "distance_Å": {"r²SCAN": 0.4553, "LDA": 0.4547, "PBE0": 0.4552, "ωB97M-V": 0.4555, "Hartree–Fock": 0.4559, "ZBL": 0.4532, "Kr–C": 0.4479, "Molière": 0.4784}, "formulas'_errors_in_%_of_r²SCAN's_distance": {"ZBL": -0.5, "Kr–C": -1.6, "Molière": 5.1}, "of_the_methods_but_Hartree–Fock": {"spread_in_%_of_r²SCAN's_distance": 0.2, "against_ZBL": "all stop the atoms farther apart"}}]}, "momentum_transfer_cross_section": {"about": "The classical scattering integral of 1 − cos θ over the impact area, at that energy in the centre-of-mass frame, by our own quadrature. A calculated curve counts only where it's positive, so the pair's attraction is left out. The nuclear stopping is the energy that the moving atom loses to one at rest, integrated over the impact area, and so is that area times half its loss in a head-on collision. It's for the elements' mean masses, and leaves out electronic stopping.", "values": [{"energy_eV": 100, "area_Å²": {"r²SCAN": 5.28, "LDA": 5.21, "PBE0": 5.29, "ωB97M-V": 5.33, "Hartree–Fock": 5.49, "MP2": 5.34, "CCSD(T)": 5.37, "ZBL": 4.94, "Kr–C": 4.65, "Molière": 5.17}, "formulas'_errors_in_%_of_r²SCAN's_area": {"ZBL": -6.5, "Kr–C": -12.0, "Molière": -2.3}, "nuclear_stopping": {"Sr on Sr": {"energy_in_the_laboratory_eV": 200, "eV_Å²": {"r²SCAN": 528.0, "ZBL": 494.0}}}}, {"energy_eV": 300, "area_Å²": {"r²SCAN": 3.13, "LDA": 3.11, "PBE0": 3.14, "ωB97M-V": 3.15, "Hartree–Fock": 3.19, "MP2": 3.15, "CCSD(T)": 3.16, "ZBL": 3.0, "Kr–C": 2.89, "Molière": 3.33}, "formulas'_errors_in_%_of_r²SCAN's_area": {"ZBL": -4.2, "Kr–C": -8.0, "Molière": 6.1}, "nuclear_stopping": {"Sr on Sr": {"energy_in_the_laboratory_eV": 600, "eV_Å²": {"r²SCAN": 940.0, "ZBL": 901.0}}}}, {"energy_eV": 1000, "area_Å²": {"r²SCAN": 1.6, "LDA": 1.59, "PBE0": 1.6, "ωB97M-V": 1.6, "Hartree–Fock": 1.61, "MP2": 1.6, "CCSD(T)": 1.6, "ZBL": 1.61, "Kr–C": 1.56, "Molière": 1.85}, "formulas'_errors_in_%_of_r²SCAN's_area": {"ZBL": 1.0, "Kr–C": -2.2, "Molière": 16.0}, "nuclear_stopping": {"Sr on Sr": {"energy_in_the_laboratory_eV": 2000, "eV_Å²": {"r²SCAN": 1600.0, "ZBL": 1610.0}}}}, {"energy_eV": 3000, "area_Å²": {"r²SCAN": 0.831, "LDA": 0.829, "PBE0": 0.831, "ωB97M-V": 0.832, "Hartree–Fock": 0.833, "ZBL": 0.835, "Kr–C": 0.814, "Molière": 0.953}, "formulas'_errors_in_%_of_r²SCAN's_area": {"ZBL": 0.5, "Kr–C": -2.1, "Molière": 14.6}, "nuclear_stopping": {"Sr on Sr": {"energy_in_the_laboratory_eV": 6000, "eV_Å²": {"r²SCAN": 2490.0, "ZBL": 2510.0}}}}]}, "electronic_states": {"about": "In r²SCAN. The screening is the energy as a share of the bare nuclei's repulsion. The spin is the excess of electrons with one spin over those with the other, or 2S. Where S² is well over S(S + 1), the determinant mixes several spin states, and its spin needn't be the true ground state's. Other methods' spins are given where their lowest configuration's differs. A dipole is positive if the second atom's end is. The next configuration's energy is over the lowest's, and is given only where one that was run lies within 1 eV. It has to differ in its numbers of σ, π, δ or φ electrons, or of doubly filled orbitals.", "values": [{"distance_Å": 0.3, "screening": 0.132, "electrons": "30 σ, 32 π, 12 δ, 2 φ", "spin": 0, "S²": 1.0, "highest_filled_level_eV": -4.01, "spin_in_other_methods": {"LDA": 2, "PBE0": 2, "ωB97M-V": 2, "Hartree–Fock": 2, "MP2": 2, "CCSD(T)": 2}, "starts_tried": 19}, {"distance_Å": 0.35, "screening": 0.103, "electrons": "28 σ, 36 π, 12 δ", "spin": 0, "S²": 0.0, "highest_filled_level_eV": -6.21, "starts_tried": 7}, {"distance_Å": 0.4, "screening": 0.0818, "electrons": "28 σ, 36 π, 12 δ", "spin": 0, "S²": 0.0, "highest_filled_level_eV": -5.73, "starts_tried": 10}, {"distance_Å": 0.45, "screening": 0.0671, "electrons": "28 σ, 36 π, 12 δ", "spin": 0, "S²": 0.0, "highest_filled_level_eV": -5.23, "starts_tried": 10}, {"distance_Å": 0.5, "screening": 0.0545, "electrons": "31 σ, 33 π, 12 δ", "spin": 2, "S²": 2.0, "highest_filled_level_eV": -3.92, "next_configuration_eV": 0.14, "starts_tried": 13}, {"distance_Å": 0.6, "screening": 0.0353, "electrons": "32 σ, 32 π, 12 δ", "spin": 0, "S²": 0.0, "highest_filled_level_eV": -3.54, "spin_in_other_methods": {"Hartree–Fock": 2}, "next_configuration_eV": 0.08, "starts_tried": 12}, {"distance_Å": 0.7, "screening": 0.0244, "electrons": "32 σ, 32 π, 12 δ", "spin": 0, "S²": 0.0, "highest_filled_level_eV": -3.44, "spin_in_other_methods": {"Hartree–Fock": 2}, "next_configuration_eV": 0.27, "starts_tried": 11}, {"distance_Å": 0.8, "screening": 0.0177, "electrons": "32 σ, 32 π, 12 δ", "spin": 0, "S²": 0.0, "highest_filled_level_eV": -3.38, "spin_in_other_methods": {"Hartree–Fock": 2}, "next_configuration_eV": 0.04, "starts_tried": 11}, {"distance_Å": 0.9, "screening": 0.0132, "electrons": "31 σ, 33 π, 12 δ", "spin": 2, "S²": 2.01, "highest_filled_level_eV": -3.17, "spin_in_other_methods": {"LDA": 0, "MP2": 0, "CCSD(T)": 0}, "next_configuration_eV": 0.12, "starts_tried": 16}, {"distance_Å": 1.0, "screening": 0.00995, "electrons": "32 σ, 32 π, 12 δ", "spin": 0, "S²": 0.0, "highest_filled_level_eV": -3.34, "spin_in_other_methods": {"Hartree–Fock": 2}, "next_configuration_eV": 0.16, "starts_tried": 20}, {"distance_Å": 1.1, "screening": 0.00756, "electrons": "33 σ, 32 π, 11 δ", "spin": 2, "S²": 2.03, "highest_filled_level_eV": -3.66, "spin_in_other_methods": {"LDA": 0, "PBE0": 0, "ωB97M-V": 0, "Hartree–Fock": 6, "MP2": 0, "CCSD(T)": 0}, "next_configuration_eV": 0.08, "starts_tried": 27}, {"distance_Å": 1.2, "screening": 0.00575, "electrons": "34 σ, 32 π, 10 δ", "spin": 0, "S²": 1.0, "highest_filled_level_eV": -3.74, "spin_in_other_methods": {"LDA": 2, "PBE0": 2, "ωB97M-V": 2, "Hartree–Fock": 6, "MP2": 2, "CCSD(T)": 2}, "next_configuration_eV": 0.57, "starts_tried": 23}, {"distance_Å": 1.3, "screening": 0.00436, "electrons": "34 σ, 32 π, 10 δ", "spin": 0, "S²": 1.0, "highest_filled_level_eV": -3.19, "spin_in_other_methods": {"LDA": 2, "PBE0": 2, "ωB97M-V": 2, "Hartree–Fock": 2, "MP2": 2, "CCSD(T)": 2}, "next_configuration_eV": 0.59, "starts_tried": 20}, {"distance_Å": 1.4, "screening": 0.00333, "electrons": "34 σ, 32 π, 10 δ", "spin": 0, "S²": 1.0, "highest_filled_level_eV": -2.48, "spin_in_other_methods": {"LDA": 2, "PBE0": 2, "ωB97M-V": 2, "Hartree–Fock": 2, "MP2": 2, "CCSD(T)": 2}, "next_configuration_eV": 0.27, "starts_tried": 17}, {"distance_Å": 1.5, "screening": 0.00258, "electrons": "34 σ, 33 π, 9 δ", "spin": 2, "S²": 2.1, "highest_filled_level_eV": -2.58, "next_configuration_eV": 0.03, "starts_tried": 20}, {"distance_Å": 1.6, "screening": 0.00199, "electrons": "34 σ, 33 π, 9 δ", "spin": 2, "S²": 2.01, "highest_filled_level_eV": -2.46, "next_configuration_eV": 0.16, "starts_tried": 19}, {"distance_Å": 1.8, "screening": 0.0012, "electrons": "34 σ, 34 π, 8 δ", "spin": 2, "S²": 2.02, "highest_filled_level_eV": -2.36, "next_configuration_eV": 0.19, "starts_tried": 18}, {"distance_Å": 2.0, "screening": 0.00074, "electrons": "34 σ, 34 π, 8 δ", "spin": 2, "S²": 2.02, "highest_filled_level_eV": -2.09, "next_configuration_eV": 0.49, "starts_tried": 16}, {"distance_Å": 2.2, "screening": 0.000471, "electrons": "34 σ, 34 π, 8 δ", "spin": 2, "S²": 2.03, "highest_filled_level_eV": -2.37, "next_configuration_eV": 0.62, "starts_tried": 17}, {"distance_Å": 2.4, "screening": 0.000319, "electrons": "34 σ, 34 π, 8 δ", "spin": 2, "S²": 2.07, "highest_filled_level_eV": -2.58, "next_configuration_eV": 0.53, "starts_tried": 18}, {"distance_Å": 2.6, "screening": 0.00023, "electrons": "34 σ, 34 π, 8 δ", "spin": 2, "S²": 2.11, "highest_filled_level_eV": -2.61, "spin_in_other_methods": {"Hartree–Fock": 0}, "next_configuration_eV": 0.4, "starts_tried": 18}, {"distance_Å": 2.8, "screening": 0.000176, "electrons": "34 σ, 34 π, 8 δ", "spin": 2, "S²": 2.14, "highest_filled_level_eV": -2.52, "spin_in_other_methods": {"Hartree–Fock": 0}, "next_configuration_eV": 0.16, "starts_tried": 17}, {"distance_Å": 3.0, "screening": 0.000133, "electrons": "35 σ, 33 π, 8 δ", "spin": 0, "S²": 1.15, "highest_filled_level_eV": -2.93, "spin_in_other_methods": {"LDA": 2, "ωB97M-V": 2, "MP2": 2, "CCSD(T)": 2}, "next_configuration_eV": 0.1, "starts_tried": 17}, {"distance_Å": 3.25, "screening": 7.75e-05, "electrons": "35 σ, 33 π, 8 δ", "spin": 0, "S²": 1.16, "highest_filled_level_eV": -2.82, "next_configuration_eV": 0.41, "starts_tried": 17}, {"distance_Å": 3.5, "screening": 4.93e-05, "electrons": "35 σ, 33 π, 8 δ", "spin": 0, "S²": 1.17, "highest_filled_level_eV": -2.58, "next_configuration_eV": 0.14, "starts_tried": 16}, {"distance_Å": 3.75, "screening": 1.73e-05, "electrons": "36 σ, 32 π, 8 δ", "spin": 0, "S²": 0.0, "highest_filled_level_eV": -2.95, "next_configuration_eV": 0.15, "starts_tried": 15}, {"distance_Å": 4.0, "screening": -1.74e-05, "electrons": "36 σ, 32 π, 8 δ", "spin": 0, "S²": 0.0, "highest_filled_level_eV": -3.01, "next_configuration_eV": 0.39, "starts_tried": 13}]}, "convergence_with_the_basis": [{"distance_Å": 0.45, "r²SCAN_eV": {"double_zeta": 3126.3, "triple_zeta": 3102.3, "quadruple_zeta": 3100.7}, "triple_over_quadruple_in_%": 0.1}, {"distance_Å": 0.9, "r²SCAN_eV": {"double_zeta": 307.5, "triple_zeta": 305.6, "quadruple_zeta": 304.6}, "triple_over_quadruple_in_%": 0.3}, {"distance_Å": 1.6, "r²SCAN_eV": {"double_zeta": 26.17, "triple_zeta": 25.87, "quadruple_zeta": 25.63}, "triple_over_quadruple_in_%": 0.9}, {"distance_Å": 2.4, "r²SCAN_eV": {"double_zeta": 2.83, "triple_zeta": 2.763, "quadruple_zeta": 2.669}, "triple_over_quadruple_in_%": 3.5}], "against_VASP": {"about": "How close VASP's PAW files can come. These are other runs than those above: r²SCAN without spin and with Fermi smearing of 0.3 eV, for the pair and its atoms, so that both codes treat spin and occupations alike. The values are free energies. VASP had its PBE-made files, a cubic box of 11 Å and the stated cutoff. Its error is against PySCF with all electrons, and includes those of its frozen cores, its overlapping spheres, its cutoff and its box, and that of PySCF's basis. The box's reached 3.5% in tests with Cs, at 3 eV. VASP's error is given as a percentage only where the all-electron repulsion is over 3 eV. A null is a run that didn't converge or finish, as VASP's may not where its spheres overlap far.", "values": [{"distance_Å": 1.0, "all_electrons_eV": 206.6, "VASP_eV": {"Sr_sv at 400 eV": 107.1, "Sr_sv_GW at 900 eV": 195.5}, "error_in_%": {"Sr_sv at 400 eV": -48.2, "Sr_sv_GW at 900 eV": -5.4}}, {"distance_Å": 1.1, "all_electrons_eV": 142.6, "VASP_eV": {"Sr_sv at 400 eV": 72.29, "Sr_sv_GW at 900 eV": 140.8}, "error_in_%": {"Sr_sv at 400 eV": -49.3, "Sr_sv_GW at 900 eV": -1.2}}, {"distance_Å": 1.2, "all_electrons_eV": 99.66, "VASP_eV": {"Sr_sv at 400 eV": 72.66, "Sr_sv_GW at 900 eV": 101.1}, "error_in_%": {"Sr_sv at 400 eV": -27.1, "Sr_sv_GW at 900 eV": 1.4}}, {"distance_Å": 1.3, "all_electrons_eV": 69.74, "VASP_eV": {"Sr_sv at 400 eV": 73.02, "Sr_sv_GW at 900 eV": 71.83}, "error_in_%": {"Sr_sv at 400 eV": 4.7, "Sr_sv_GW at 900 eV": 3.0}}, {"distance_Å": 1.4, "all_electrons_eV": 49.4, "VASP_eV": {"Sr_sv at 400 eV": 55.95, "Sr_sv_GW at 900 eV": 51.04}, "error_in_%": {"Sr_sv at 400 eV": 13.3, "Sr_sv_GW at 900 eV": 3.3}}, {"distance_Å": 1.5, "all_electrons_eV": 35.38, "VASP_eV": {"Sr_sv at 400 eV": 40.35, "Sr_sv_GW at 900 eV": 36.31}, "error_in_%": {"Sr_sv at 400 eV": 14.1, "Sr_sv_GW at 900 eV": 2.6}}, {"distance_Å": 1.6, "all_electrons_eV": 25.57, "VASP_eV": {"Sr_sv at 400 eV": 28.62, "Sr_sv_GW at 900 eV": 25.95}, "error_in_%": {"Sr_sv at 400 eV": 11.9, "Sr_sv_GW at 900 eV": 1.5}}, {"distance_Å": 1.8, "all_electrons_eV": 13.72, "VASP_eV": {"Sr_sv at 400 eV": 14.56, "Sr_sv_GW at 900 eV": 13.65}, "error_in_%": {"Sr_sv at 400 eV": 6.1, "Sr_sv_GW at 900 eV": -0.5}}, {"distance_Å": 2.0, "all_electrons_eV": 7.63, "VASP_eV": {"Sr_sv at 400 eV": 7.842, "Sr_sv_GW at 900 eV": 7.555}, "error_in_%": {"Sr_sv at 400 eV": 2.8, "Sr_sv_GW at 900 eV": -1.0}}, {"distance_Å": 2.2, "all_electrons_eV": 4.462, "VASP_eV": {"Sr_sv at 400 eV": 4.493, "Sr_sv_GW at 900 eV": 4.405}, "error_in_%": {"Sr_sv at 400 eV": 0.7, "Sr_sv_GW at 900 eV": -1.3}}]}, "run_times": ["a free atom's levels in PySCF, in r²SCAN and then Hartree–Fock, to choose its frozen core (1 atoms): 3 s on 16 vCPUs (AMD EPYC).", "all-electron runs of a free atom in PySCF: a search of its configurations in r²SCAN, and then LDA, PBE0, ωB97M-V, Hartree–Fock, MP2 and CCSD(T) (1 atoms): 34 s on 16 vCPUs (AMD EPYC).", "all-electron runs of the pair at each distance in PySCF: a search of its configurations in r²SCAN, and then LDA, PBE0, ωB97M-V, Hartree–Fock, MP2 and CCSD(T) (2 atoms): 4,940 s on 32 vCPUs (AMD EPYC).", "a search of the pair's configurations, in all-electron Hartree–Fock in PySCF (2 atoms): 3,885 s on 16 vCPUs (AMD EPYC).", "all-electron r²SCAN single points without spin in PySCF, of the pair and its atoms (2 atoms): 124 s on 16 vCPUs (AMD EPYC)."]}